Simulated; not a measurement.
{"formula": "BiMgO(PO4)", "space_group": "P2_1/c", "property": "lattice thermal conductivity", "of": {"temperature_K": 600}, "method": {"name": "the phonons' Boltzmann equation with three-phonon, four-phonon and isotope scattering, and wave-like tunnelling between branches, on forces from r²SCAN", "program": "The DFT code, phono3py 4.13 and FourPhonon 1.3, with our own scripts for the force constants", "known_error": "In our test of r²SCAN near 300 K on 7 crystals with such strongly damped phonons, it was typically a factor of 1.4 from the measured value, and mostly too low."}, "notes": ["The crystal is taken as perfectly ordered, and any mixing of its elements on one kind of site, as in a solid solution, would usually lower the conductivity, and greatly if their masses differ widely.", "The conductivity is a mean over directions, for the perfect lattice as it is at 0 K, whether or not that survives to this temperature.", "The force constants were fitted to the forces in 70 randomly displaced supercells, with Born charges found by perturbation theory with r²SCAN.", "The strongest bonds set the cubic forces' share, which says little of a loosely held atom.", "The carriers' medians are weighted by the heat that each mode carries, and that of the free path needn't be the product of the other two. These medians follow whichever modes still carry the heat, so more scattering can raise them.", "Branches are counted from the lowest at each wavevector.", "The phonons' mesh has 135 wavevectors, and a listed mode's share of the heat is that of all its equivalent wavevectors together. The modes nearest Γ also stand for the longer waves that the mesh misses, so their shares, and those of the lowest frequencies, depend on the mesh.", "Tunnelling between branches is in the conductivity, and is left out of the shares of the heat and of the medians.", "Wavevectors q are in the reciprocal axes of the conventional cell.", "The vibrations are calculated without spin–orbit coupling, which can shift them with such heavy atoms.", "The remaining notes are on the crystal's structure and ground state.", "With spin–orbit coupling a gap in r²SCAN is usually too narrow, so it needn't be nearer the real one than the gap without."], "caution": "Some of these results are doubtful; see the notes after them.", "values": {"conductivity_W_per_m_K": 1.6, "conductivity_by_axis_W_per_m_K": {"a": 1.6, "b": 1.6, "c": 1.6}, "principal_conductivities_W_per_m_K": [1.5, 1.6, 1.7], "isotopically_pure_conductivity_W_per_m_K": 1.6, "conductivity_in_100_nm_grains_W_per_m_K": 1.4, "frequency_below_which_heat_is_carried_in_100_nm_grains_cm-1": {"50%": 51, "90%": 382}, "percent_of_heat_by_the_lowest_three_branches_in_100_nm_grains": 63, "lattice_thermal_diffusivity_mm2_per_s": 0.54, "isochoric_heat_capacity_MJ_per_m3_K": 2.9, "heat_carriers": {"median_free_path_nm": 17, "median_speed_km_per_s": 2.6, "median_lifetime_ps": 5.8, "percent_of_heat_capacity_that_carries_half_the_heat": 0.38}, "frequency_below_which_heat_is_carried_cm-1": {"50%": 45, "90%": 264}, "percent_of_heat_by_frequency_cm-1": {"0 to 100": 81, "100 to 200": 6, "200 to 300": 3, "300 to 400": 2, "400 to 500": 3, "500 to 600": 4, "over 600": 2}, "percent_of_heat_by_branch": {"1": 29, "2": 23, "3": 17, "4": 5, "5": 4, "6": 0, "7 to 96": 21}, "modes_that_carry_the_most_heat": [{"branch": 3, "at": "q = (1/9, 0, 0)", "equivalent_wavevectors": 2, "frequency_cm-1": 39, "speed_km_per_s": 4.7, "lifetime_ps": 18, "percent_of_heat": 8.6}, {"branch": 1, "at": "q = (0, 1/3, 0)", "equivalent_wavevectors": 2, "frequency_cm-1": 24, "speed_km_per_s": 2.3, "lifetime_ps": 25, "percent_of_heat": 4.3}, {"branch": 1, "at": "q = (1/9, 0, −1/5)", "equivalent_wavevectors": 2, "frequency_cm-1": 26, "speed_km_per_s": 2.7, "lifetime_ps": 22, "percent_of_heat": 4.1}, {"branch": 1, "at": "q = (1/9, 1/3, 0)", "equivalent_wavevectors": 4, "frequency_cm-1": 35, "speed_km_per_s": 2.7, "lifetime_ps": 10, "percent_of_heat": 3.7}, {"branch": 3, "at": "q = (0, 0, 1/5)", "equivalent_wavevectors": 2, "frequency_cm-1": 48, "speed_km_per_s": 4.3, "lifetime_ps": 6.0, "percent_of_heat": 3.0}, {"branch": 2, "at": "q = (1/9, 1/3, 0)", "equivalent_wavevectors": 4, "frequency_cm-1": 40, "speed_km_per_s": 2.9, "lifetime_ps": 7.0, "percent_of_heat": 2.9}, {"branch": 4, "at": "q = (0, 1/3, 0)", "equivalent_wavevectors": 2, "frequency_cm-1": 56, "speed_km_per_s": 4.8, "lifetime_ps": 3.6, "percent_of_heat": 2.9}, {"branch": 2, "at": "q = (1/9, 0, −1/5)", "equivalent_wavevectors": 2, "frequency_cm-1": 27, "speed_km_per_s": 2.7, "lifetime_ps": 14, "percent_of_heat": 2.8}], "heat_capacity_weighted_anharmonic_linewidth_percent_of_frequency": 5.8, "cubic_forces_at_classical_thermal_displacements_percent_of_harmonic": 18, "four_phonon_percent_of_heat_carrying_phonons_scattering": 14, "tunnelling_percent_of_conductivity": 36}, "structure": {"cell": {"a": 5.245, "b": 11.228, "c": 7.515, "beta": 113.67}, "sites": [["Bi", "4e", 0.0754, 0.0977, 0.1897], ["Mg", "4e", 0.4426, 0.084, 0.8141], ["P", "4e", 0.199, 0.6515, 0.9781], ["O", "4e", 0.1185, 0.1711, 0.6142], ["O", "4e", 0.2389, 0.025, 0.9846], ["O", "4e", 0.28, 0.5793, 0.1669], ["O", "4e", 0.2958, 0.5827, 0.838], ["O", "4e", 0.3304, 0.7233, 0.5178]], "relaxed_in": "r²SCAN", "starting_structure": "a guess, made by putting other elements into another crystal's structure, and relaxing or resizing it with learned potentials"}, "ground_state": {"method": "r²SCAN", "program": "dft", "energy_above_hull_meV_per_atom": 0, "magnetic_order": "none"}, "notes_on_the_results": {"notes": ["The direction of the lowest principal value lies 14° from the normal to a and b.", "The conductivity would be 12% higher without four-phonon scattering, and unchanged in the relaxation-time approximation.", "Our own correction for the longest sound waves, which phono3py's mesh samples poorly, gives 14% of the conductivity.", "The grains' walls are taken to scatter every phonon. The conductivity in grains includes 0.56 W/(m K) of tunnelling, which was calculated again with the walls' scattering added to the modes' widths.", "Tunnelling isn't calculated again for the mean values without four-phonon scattering and with one isotope of each element, but is held at 0.56 W/(m K).", "By the fitted force constants, the lowest optical mode at Γ is 50 cm⁻¹, with 77% of its kinetic energy on Bi and 13% on O; and the lowest mode of the waves that double the cell, at q = (0, 1/2, 0), is 34 cm⁻¹, with 67% of its kinetic energy on Bi and 19% on O. Under 40 cm⁻¹ the fit can be off by tens of cm⁻¹, and can hide a weak instability. A mode can be low because its atoms are heavy, so these shares needn't show which atom is held most loosely.", "At 600 K its phonons are strongly damped. Heat then also shifts their frequencies, which is left out, and can change the value by a third or more.", "A separate calculation of its harmonic spectrum, by frozen waves, found no imaginary mode at its own wavevectors.", "The remaining notes are on the crystal's structure and ground state.", "Without spin–orbit coupling, a wide gap in r²SCAN of an oxide of Bi is typically within about 10% of the measured edge of absorption."]}, "run_times": {"this_property": ["Drawing of randomly displaced supercells: 3 s on 4 vCPUs (AMD EPYC).", "r²SCAN single point, 72 runs: from 6 s (128 atoms, 2 k-points) to 69 s (160 atoms, 6 k-points) on 16 vCPUs, summing to 33 min.", "r²SCAN single point, 2 runs (96 atoms, 2 k-points): 30 to 31 s each on 4 vCPUs (Intel Xeon).", "r²SCAN DFPT permittivity and Born charges with their ground state (32 atoms, 24 k-points, further k-points of its own for the field's response): 42 s on 16 vCPUs (Intel Xeon).", "phono3py and FourPhonon, phonon Boltzmann transport with three-phonon scattering and randomly sampled four-phonon processes, after a fit of force constants to given forces (32 atoms, 135 three-phonon q-points): 12 min on 16 vCPUs (AMD EPYC).", "Together these used 12 vCPU-hours."]}}